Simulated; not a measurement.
{"formula": "CuMg14CoO16", "space_group": "Pmmm", "property": "effective masses", "method": {"name": "r²SCAN+U without spin–orbit coupling or phonons, as the bare bands' conductivity masses, averaged over each edge's carriers at 300 K", "program": "The DFT code and BoltzTraP2 26.3.1"}, "notes": ["A carrier's mass is the harmonic mean over directions.", "The distance to the next band is the least at one k-point, among the states within 0.1 eV of the edge.", "The moments are held in their order, which a real crystal may have lost at 300 K. Another order, even of nearly the same energy, can halve or double a heavy mass.", "Values are capped at 50 mₑ. A heavier mass is only rough, and the interpolation's noise can make it far too light.", "The calculated cell is nearly 32 copies of a smaller one. That folds the bands, so the next band can be the same one, brought from another wavevector.", "These masses can depend strongly on the U, and with the same U two codes differed by a quarter in one of our tests. Real carriers in such a crystal may hop as small polarons, which are left out.", "The remaining notes are on the crystal's structure and ground state.", "r²SCAN binds monovalent Cu in oxides too weakly against divalent Cu and the metal, by about 0.1 eV for each Cu atom in our test against measurement. So it makes Cu₂O unstable against CuO and Cu, though the real one is stable.", "r²SCAN+U can choose the wrong magnetic order, or give one to a crystal that really has none."], "caution": "Some of these results are doubtful; see the notes after them.", "values": {"electron_mass_mₑ": 2.2, "electron_masses_by_direction_mₑ": {"along c": 1.3, "along a": 1.8, "along b": "over 50"}, "electron_density_of_states_mass_mₑ": 3.3, "effective_density_of_conduction_states_at_300_K_per_cm3": 1.5e+20, "distance_to_the_next_conduction_band_of_its_spin_eV": 1.68, "hole_mass_mₑ": 5.1, "hole_masses_by_direction_mₑ": {"along a": 2.0, "along b": 19, "along c": 34}, "hole_density_of_states_mass_mₑ": 5.2, "effective_density_of_valence_states_at_300_K_per_cm3": 3e+20, "distance_to_the_next_valence_band_of_its_spin_eV": 0.65}, "structure": {"cell": {"a": 4.201, "b": 8.484, "c": 8.366}, "sites": [["Cu", "1a", 0, 0, 0], ["Mg", "1e", 0, 0.5, 0], ["Mg", "1g", 0, 0.5, 0.5], ["Mg", "2o", 0.5, 0.2507, 0], ["Mg", "2p", 0.5, 0.2497, 0.5], ["Mg", "2s", 0.5, 0, 0.2476], ["Mg", "2t", 0.5, 0.5, 0.2497], ["Mg", "4u", 0, 0.2506, 0.2475], ["Co", "1c", 0, 0, 0.5], ["O", "1b", 0.5, 0, 0], ["O", "1d", 0.5, 0, 0.5], ["O", "1f", 0.5, 0.5, 0], ["O", "1h", 0.5, 0.5, 0.5], ["O", "2m", 0, 0.2606, 0], ["O", "2n", 0, 0.2494, 0.5], ["O", "2q", 0, 0, 0.2428], ["O", "2r", 0, 0.5, 0.2525], ["O", "4v", 0.5, 0.2486, 0.2504]], "relaxed_in": "r²SCAN+U (U = 2.3 eV on Co)", "starting_structure": "a calculated one from the Materials Project"}, "ground_state": {"method": "r²SCAN+U", "program": "dft", "energy_above_hull_meV_per_atom": 14, "magnetic_order": "antiferromagnetic"}, "notes_on_the_results": {"notes": ["Electrons: 1.26 mₑ along c, 1.80 along a and 540 along b, with a harmonic mean of 2.22. Their density-of-states mass, with all bands and valleys, is 3.35 mₑ. At the edge's own wavevector, the next band of its spin lies 1.78 eV higher. Among the states within 0.1 eV of the edge, that vertical distance falls to about 1.68 eV.", "The gap of these bands, 0.50 eV, is well under HSE06's, 3.00, but HSE06 can overstate the gaps of such compounds, so either may be the nearer.", "The real crystal may be a metal, without these band edges.", "The remaining notes are on the crystal's structure and ground state.", "The crystal has moments on Cu, which has no U, and in our tests on such compounds the gap in r²SCAN+U was typically a third of HSE06's."], "on_the_method": {"known_error": "We have no test on magnets or on bands as narrow as its holes', whose masses depend strongly on the functional and the U, and whose real carriers often hop as small polarons."}}, "run_times": {"this_property": ["r²SCAN+U single point with band energies, 8 runs (64 atoms, 250 k-points, spin-polarised): from 3.4 min (bands at 50 k-points) to 6.3 min (bands at 264 k-points) on 16 vCPUs (AMD EPYC), summing to 42 min.", "BoltzTraP2, band interpolation and Boltzmann transport (64 atoms, 4 bands, 569 irreducible k-points): 6 s on 4 vCPUs (AMD EPYC).", "Together these used 11 vCPU-hours."]}}